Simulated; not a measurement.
{"material": "amorphous SiO₂/largely crystalline HfO₂ with an oxide layer of 75% Zr and 25% Na", "family": "dipole layers between amorphous silica and largely crystalline hafnia", "design": {"dopant": "Zr", "codopant": "Na", "share": 25}, "added_cations_1e14_per_cm2": {"Na": 1.81, "Zr": 5.44}, "method": "Learned potentials made this structure. NEP89 quenched the two films, and PET-MAD relaxed them, and then, with every mass set to 25 u, melted the middle of the stack at 5000 K, held it at 3200 K for 4.5 ps, cooled it to 1400 K in 9 ps and then to 100 K, and relaxed it. r²SCAN at 500 eV (PAW, Γ point, dipole correction) then relaxed it for up to 12 steps, towards 0.12 eV/Å. Atoms tagged 0 stayed where the potentials put them, and those tagged 2 moved as one body. The undoped stacks' and crystalline oxides' values were calculated beforehand in the DFT code, with the same PAW files. A threshold shift is the vacuum step of a blank, which is the same stack with a layer of HfO₂, less this stack's.", "check_against_measurements": "This method missed its check: for six elements, differences between mean shifts were 0.32 V off, where 0.25 was allowed and predicting no change gives 0.44. That supports a large change's direction, and not its size. The other quantities are unchecked. No measured shift was compared for Na. No measured shift was compared for Zr.", "limits": "There is no silicon channel, gate metal or fixed charge, and the layer was put at the interface by hand. The potentials have no explicit long-range electrostatics. PET-MAD's energies favour large dipoles more than r²SCAN's do, so it probably exaggerates differences between layers. The slab's free faces can set its gap. The melt's height is fixed by an assumed volume for each oxide, which the added thickness mostly repeats.", "note": "This is one small glass. Its step scatters from glass to glass by 0.6 to 1.2 V, depending on the layer, so only the mean of many is a prediction. A state's shares are as the DFT code divides it among the atoms, and another division would give other shares.", "zero_of_the_shifts": "The blank only adds HfO₂ to HfO₂, which should shift nothing, yet its vacuum step lies 0.26 ± 0.05 V from that of the stack with no layer, for an unknown cause. So the zero of these shifts is unsure by about that much, and those from the blank were mostly more negative than the measured ones.", "threshold_shift_of_all_cells_V": {"mean": -0.462, "standard_error": 0.076, "cells": 128, "mean_from_the_stack_with_no_layer": -0.198}, "r2SCAN": {"vacuum_step_hafnia_less_silica_eV": -2.021, "slab_gap_eV": 3.543, "highest_filled_state_shares": {"Si": 0.01, "O": 0.95, "Hf": 0.01, "Na": 0.0, "Zr": 0.03}, "lowest_empty_state_shares": {"Si": 0.0, "O": 0.4, "Hf": 0.6, "Na": 0.0, "Zr": 0.0}, "threshold_shift_V": 0.155, "largest_force_left_eV_per_angstrom": 0.09, "dopants": {"Na": {"effective_coordination_number": 4.24, "oxygen_bond_angstrom": 2.488, "share_of_its_oxygens_on_Si": 0.5, "share_of_its_oxygens_on_Hf": 0.3}, "Zr": {"effective_coordination_number": 4.75, "oxygen_bond_angstrom": 2.046, "share_of_its_oxygens_on_Si": 0.43, "share_of_its_oxygens_on_Hf": 0.39}}, "Si_O_Si_bridges": 43, "oxygens_on_one_Si": 10, "O_O_bonds": 0}, "structure_from_the_learned_potentials": {"cell_angstrom": [10.5, 10.5, 29.0], "elements": "Si O O O O Si O Si O O O O O O O O Si O O O O Si Si O Si Si Si Si O O O O O O O O O Si O O O Si Si O O O Si O Si Si Si Si O O Si O O O O O O O Si Si O O Si Si O Si O O O O O O O Hf O O O O O O Hf Hf Hf Hf Hf Hf Hf O O Hf Hf Hf Hf Hf Hf Hf Hf Hf Hf O O O O O Hf O O O Hf O O Hf O O O O O O O O O O O O O Hf O O Hf O O O O O Hf O O O O O O Na Zr Zr Zr O O O Zr O Zr Na O O O O O O Zr O O", "tags": "000001100110010111111111100010001000000110111110011101001001010011111110221112121112121112222121111112212212211121221112221222122211222211122112111111111111111111111", "positions_angstrom": [[9.438, 1.567, 7.321], [3.667, 6.087, 7.48], [10.252, 8.343, 5.7], [7.912, 2.169, 7.474], [0.241, 3.894, 8.602], [1.061, 8.075, 11.91], [7.243, 8.737, 18.144], [0.986, 3.529, 7.228], [6.335, 0.138, 7.235], [8.807, 7.428, 16.087], [5.262, 0.834, 14.07], [3.45, 8.221, 9.003], [4.907, 9.695, 5.343], [1.496, 2.021, 10.735], [9.073, 8.654, 8.2], [1.897, 3.8, 12.726], [8.629, 4.586, 12.085], [5.578, 4.28, 10.777], [9.742, 4.443, 10.895], [4.562, 9.915, 11.877], [2.69, 8.113, 11.576], [7.082, 7.323, 11.622], [6.09, 3.955, 14.767], [0.918, 6.808, 12.874], [9.451, 4.674, 9.322], [6.342, 1.71, 7.59], [2.511, 9.424, 8.413], [1.383, 8.343, 5.904], [0.589, 9.368, 12.815], [2.467, 2.821, 7.351], [5.47, 8.047, 7.284], [5.261, 2.635, 6.774], [7.71, 3.244, 12.022], [9.355, 0.16, 6.54], [1.267, 4.969, 6.554], [10.402, 2.577, 6.465], [9.43, 6.233, 8.94], [3.481, 10.419, 5.755], [10.253, 1.352, 8.715], [1.724, 10.265, 9.527], [5.597, 5.92, 8.875], [2.72, 5.62, 6.234], [4.646, 0.856, 12.576], [7.855, 4.356, 9.081], [5.991, 2.692, 8.937], [5.436, 7.494, 11.318], [1.788, 2.243, 12.332], [7.583, 8.795, 5.955], [6.082, 9.27, 6.42], [6.1, 3.247, 11.915], [4.237, 8.357, 12.098], [9.312, 7.734, 9.547], [2.229, 6.995, 5.47], [10.0, 0.35, 11.049], [9.071, 9.065, 6.611], [2.196, 9.582, 5.185], [0.598, 1.494, 13.15], [1.453, 8.596, 7.51], [3.56, 4.339, 5.567], [7.95, 7.986, 10.409], [3.37, 10.364, 7.395], [0.128, 7.989, 10.53], [4.518, 7.212, 8.292], [3.714, 2.834, 6.254], [5.395, 3.832, 13.251], [7.597, 5.783, 11.694], [10.159, 0.23, 12.681], [6.218, 4.359, 9.273], [3.164, 1.494, 12.775], [0.609, 0.88, 9.99], [5.586, 1.748, 11.627], [3.457, 1.497, 5.324], [0.259, 9.798, 21.789], [3.764, 2.024, 21.997], [1.022, 4.443, 15.697], [0.223, 8.705, 18.108], [5.482, 3.366, 20.153], [7.262, 0.552, 23.377], [8.697, 1.061, 16.508], [7.258, 9.798, 21.79], [5.827, 1.1, 16.648], [5.353, 5.833, 19.604], [2.017, 3.317, 20.119], [5.51, 6.959, 23.808], [7.144, 4.538, 19.669], [3.762, 0.55, 23.376], [9.201, 2.054, 18.042], [7.316, 9.917, 19.751], [1.846, 7.283, 18.375], [2.01, 8.389, 22.273], [9.011, 3.142, 22.293], [9.009, 4.516, 23.762], [2.012, 1.702, 23.813], [9.016, 7.534, 17.998], [5.511, 8.389, 22.273], [0.278, 10.002, 19.638], [2.022, 1.965, 18.373], [5.442, 2.086, 18.301], [5.676, 7.411, 18.386], [3.667, 4.734, 19.661], [3.744, 9.887, 19.625], [7.26, 5.808, 23.387], [3.76, 5.809, 23.387], [5.657, 0.617, 19.635], [9.01, 6.958, 23.808], [5.509, 9.763, 23.74], [5.384, 7.263, 16.411], [2.009, 4.516, 23.762], [5.512, 3.141, 22.294], [3.192, 9.679, 15.468], [6.793, 9.398, 15.314], [3.76, 3.279, 18.226], [0.26, 5.808, 23.386], [3.164, 5.686, 17.778], [3.759, 4.549, 21.808], [0.262, 0.552, 23.376], [8.857, 0.735, 19.554], [0.348, 3.311, 18.164], [2.032, 5.891, 19.996], [0.26, 4.55, 21.806], [5.51, 4.517, 23.761], [7.261, 4.551, 21.807], [2.065, 0.61, 19.929], [0.261, 2.027, 21.997], [9.014, 9.761, 23.741], [2.009, 6.958, 23.806], [3.091, 5.704, 14.732], [3.761, 7.272, 21.991], [0.26, 7.272, 21.989], [9.011, 8.388, 22.273], [9.021, 3.753, 20.114], [0.405, 0.797, 18.036], [2.013, 3.141, 22.293], [9.012, 1.701, 23.815], [7.26, 7.272, 21.99], [7.263, 2.026, 21.998], [7.28, 3.055, 18.249], [7.582, 6.166, 18.574], [0.388, 4.62, 19.703], [5.514, 1.701, 23.815], [2.012, 9.764, 23.741], [1.948, 8.636, 20.079], [9.023, 8.648, 20.123], [3.756, 9.797, 21.788], [2.478, 2.188, 16.278], [3.965, 5.417, 12.569], [7.407, 0.754, 14.99], [3.985, 0.906, 15.746], [2.95, 4.338, 16.219], [7.405, 7.935, 13.057], [9.436, 4.758, 13.447], [6.626, 5.467, 14.878], [0.856, 5.088, 13.886], [5.549, 8.63, 20.149], [3.579, 7.642, 15.492], [0.634, 9.467, 15.804], [7.184, 2.791, 14.862], [1.81, 7.527, 16.395], [8.844, 0.244, 13.574], [4.338, 7.836, 13.614], [4.83, 3.579, 15.76], [3.774, 8.316, 18.309], [7.115, 7.493, 14.985], [3.686, 0.683, 17.999], [10.459, 6.174, 18.524]]}, "structure_after_r2SCAN": {"cell_angstrom": [10.5, 10.5, 29.0], "elements": "Si O O O O Si O Si O O O O O O O O Si O O O O Si Si O Si Si Si Si O O O O O O O O O Si O O O Si Si O O O Si O Si Si Si Si O O Si O O O O O O O Si Si O O Si Si O Si O O O O O O O Hf O O O O O O Hf Hf Hf Hf Hf Hf Hf O O Hf Hf Hf Hf Hf Hf Hf Hf Hf Hf O O O O O Hf O O O Hf O O Hf O O O O O O O O O O O O O Hf O O Hf O O O O O Hf O O O O O O Na Zr Zr Zr O O O Zr O Zr Na O O O O O O Zr O O", "tags": "000001100110010111111111100010001000000110111110011101001001010011111110221112121112121112222121111112212212211121221112221222122211222211122112111111111111111111111", "positions_angstrom": [[9.438, 1.567, 7.321], [3.667, 6.087, 7.48], [10.252, 8.343, 5.7], [7.912, 2.169, 7.474], [0.241, 3.894, 8.602], [0.992, 7.987, 11.92], [7.078, 8.489, 18.144], [0.986, 3.529, 7.228], [6.335, 0.138, 7.235], [8.619, 7.186, 16.087], [5.162, 0.685, 14.045], [3.45, 8.221, 9.003], [4.907, 9.695, 5.343], [1.43, 1.982, 10.769], [9.073, 8.654, 8.2], [1.783, 3.71, 12.781], [8.535, 4.489, 12.036], [5.492, 4.226, 10.745], [9.681, 4.382, 10.877], [4.423, 9.81, 11.882], [2.621, 7.969, 11.596], [7.025, 7.241, 11.593], [5.938, 3.785, 14.72], [0.792, 6.727, 12.888], [9.432, 4.666, 9.303], [6.342, 1.71, 7.59], [2.511, 9.424, 8.413], [1.383, 8.343, 5.904], [0.531, 9.29, 12.819], [2.467, 2.821, 7.351], [5.47, 8.047, 7.284], [5.261, 2.635, 6.774], [7.608, 3.149, 11.949], [9.355, 0.16, 6.54], [1.267, 4.969, 6.554], [10.402, 2.577, 6.465], [9.43, 6.233, 8.94], [3.481, 10.419, 5.755], [10.253, 1.352, 8.715], [1.716, 10.251, 9.534], [5.588, 5.908, 8.876], [2.72, 5.62, 6.234], [4.535, 0.758, 12.559], [7.83, 4.365, 9.052], [5.986, 2.671, 8.942], [5.386, 7.441, 11.289], [1.688, 2.158, 12.368], [7.583, 8.795, 5.955], [6.082, 9.27, 6.42], [5.995, 3.148, 11.849], [4.169, 8.236, 12.099], [9.28, 7.724, 9.542], [2.229, 6.995, 5.47], [9.957, 0.278, 11.031], [9.071, 9.065, 6.611], [2.196, 9.582, 5.185], [0.493, 1.403, 13.165], [1.453, 8.596, 7.51], [3.56, 4.339, 5.567], [7.913, 7.935, 10.412], [3.37, 10.364, 7.395], [0.09, 7.959, 10.531], [4.518, 7.212, 8.292], [3.714, 2.834, 6.254], [5.279, 3.702, 13.191], [7.518, 5.694, 11.638], [10.08, 0.134, 12.663], [6.198, 4.35, 9.265], [3.065, 1.407, 12.82], [0.574, 0.838, 9.992], [5.456, 1.648, 11.584], [3.457, 1.497, 5.324], [0.083, 9.552, 21.79], [3.587, 1.778, 21.998], [0.882, 4.289, 15.699], [0.035, 8.469, 18.105], [5.303, 3.112, 20.161], [7.086, 0.306, 23.378], [8.556, 0.885, 16.494], [7.082, 9.552, 21.791], [5.67, 0.933, 16.631], [5.177, 5.564, 19.574], [1.847, 3.064, 20.114], [5.334, 6.713, 23.809], [6.963, 4.287, 19.668], [3.585, 0.304, 23.377], [9.034, 1.836, 18.051], [7.149, 9.656, 19.754], [1.667, 7.046, 18.371], [1.834, 8.143, 22.274], [8.835, 2.896, 22.294], [8.833, 4.27, 23.763], [1.836, 1.456, 23.814], [8.84, 7.28, 17.987], [5.335, 8.143, 22.274], [0.099, 9.756, 19.634], [1.856, 1.72, 18.356], [5.267, 1.831, 18.321], [5.512, 7.166, 18.389], [3.487, 4.482, 19.653], [3.574, 9.646, 19.617], [7.084, 5.562, 23.388], [3.584, 5.563, 23.388], [5.486, 0.346, 19.636], [8.834, 6.712, 23.809], [5.333, 9.517, 23.741], [5.22, 7.101, 16.41], [1.832, 4.27, 23.763], [5.335, 2.894, 22.295], [3.057, 9.508, 15.419], [6.685, 9.246, 15.311], [3.605, 3.045, 18.207], [0.084, 5.562, 23.387], [2.984, 5.446, 17.782], [3.582, 4.302, 21.809], [0.085, 0.306, 23.377], [8.67, 0.48, 19.537], [0.19, 3.084, 18.153], [1.859, 5.642, 19.997], [0.083, 4.304, 21.807], [5.334, 4.271, 23.762], [7.085, 4.304, 21.808], [1.897, 0.358, 19.916], [0.085, 1.781, 21.998], [8.837, 9.515, 23.742], [1.833, 6.712, 23.807], [2.946, 5.552, 14.737], [3.584, 7.026, 21.992], [0.083, 7.026, 21.99], [8.835, 8.141, 22.274], [8.851, 3.5, 20.112], [0.228, 0.565, 18.048], [1.836, 2.895, 22.294], [8.835, 1.455, 23.816], [7.084, 7.025, 21.991], [7.086, 1.78, 21.999], [7.104, 2.808, 18.264], [7.413, 5.921, 18.598], [0.216, 4.378, 19.696], [5.337, 1.455, 23.816], [1.835, 9.517, 23.742], [1.758, 8.386, 20.081], [8.849, 8.396, 20.135], [3.58, 9.551, 21.789], [2.317, 1.974, 16.264], [3.79, 5.259, 12.533], [7.292, 0.599, 14.95], [3.85, 0.734, 15.704], [2.802, 4.127, 16.197], [7.334, 7.794, 13.057], [9.309, 4.636, 13.425], [6.461, 5.299, 14.87], [0.707, 4.994, 13.904], [5.39, 8.361, 20.153], [3.434, 7.464, 15.465], [0.498, 9.293, 15.815], [7.046, 2.63, 14.816], [1.674, 7.352, 16.4], [8.744, 0.12, 13.536], [4.294, 7.683, 13.61], [4.653, 3.375, 15.67], [3.605, 8.078, 18.335], [6.944, 7.33, 14.958], [3.524, 0.445, 17.992], [10.29, 5.932, 18.525]]}, "run_times": ["melt and quench of 2 cells with the learned potential PET-MAD, 64 runs (165 atoms): 2,110 to 6,546 s each on 4 vCPUs (AMD EPYC, Intel Xeon).", "r²SCAN relaxation, 128 runs (165 atoms): 109 to 1,124 s each on 16 vCPUs (AMD EPYC, Intel Xeon).", "HSE06 single point, 4 runs (165 atoms): 453 to 757 s each on 16 vCPUs (AMD EPYC)."]}